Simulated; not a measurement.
{"formula": "Y3MgZn4", "space_group": "R-3m", "property": "relaxed structure and formation energy", "method": {"name": "r²SCAN", "program": "dft", "known_error": "On alloys and other crystals with few anions or none in our tests, it missed measured formation enthalpies by 0.05 eV per atom and volumes by 1.5% on average. Its competing phases and elements may have used any of our builds. Put on one zero, their energies agreed within 0.13 meV per atom in nine of ten, but about one magnetic run in fifty ended in another state."}, "notes": ["A learned potential took the relaxation's first steps, and DFT finished it. No distortion of lower symmetry was looked for, except any that an order of spins or orbitals brings, so the crystal may be unstable against one.", "The hull is built from a list of measured and predicted phases of these elements, in the same method. Most of those were relaxed by a learned potential and then loosely by DFT, which in a few left the potential's cell as it was.", "In our tests the cohesive energies of 22 transition metals missed by 0.4 eV per atom on average, and a compound carries its elements' errors in proportion.", "The states at the Fermi level are averaged over about 0.1 eV.", "A label such as Y1 counts that element's sites, in the structure's order.", "The formation energy is relative to hcp Y (ferromagnetic in r²SCAN, unlike the real metal; the moments lower that metal by about 40 meV per Y atom), hcp Mg and hcp Zn.", "Our list of phases has no other structure of this formula, so none was compared."], "structure": {"cell": {"a": 4.915, "c": 24.504}, "sites": [["Y", "3a", 0, 0, 0], ["Y", "6c", 0, 0, 0.2445], ["Mg", "3b", 0, 0, 0.5], ["Zn", "6c", 0, 0, 0.1248], ["Zn", "6c", 0, 0, 0.3741]], "relaxed_in": "r²SCAN", "before_relaxation": {"source": "a calculated one from the Alexandria database", "space_group": "R-3m", "cell": {"a": 4.942, "c": 24.671}, "sites": [["Y", "3a", 0, 0, 0], ["Y", "6c", 0, 0, 0.2447], ["Mg", "3b", 0, 0, 0.5], ["Zn", "6c", 0, 0, 0.1249], ["Zn", "6c", 0, 0, 0.3739]]}}, "values": {"formation_energy_eV_per_atom": -0.35, "energy_above_hull_meV_per_atom": 35, "cohesive_energy_eV_per_atom": 2.84, "band_gap_eV": 0.0, "states_at_fermi_level_per_eV_per_atom": 0.53, "unenhanced_sommerfeld_coefficient_mJ_per_K2_per_mol_of_atoms": 1.26, "density_g_per_cm3": 5.37, "volume_Å3_per_atom": 21.36, "magnetic_order": "none", "dimensions_of_bonding": 3, "is_polar": false, "nearest_neighbours_Å": {"Y–Zn": 2.93, "Mg–Zn": 3.02}, "neighbours": {"Y1": "8 Zn (6 at 3.01 and 2 at 3.06 Å) and 6 Y at 3.58 Å", "Y2": "8 Zn at 2.93 to 3.17 Å, 3 Mg at 3.42 Å and 3 Y at 3.58 Å", "Mg": "8 Zn (6 at 3.02 and 2 at 3.09 Å) and 6 Y at 3.42 Å", "Zn1": "5 Y (1 at 2.93, 3 at 2.97 and 1 at 3.06 Å) and 3 Mg at 3.02 Å", "Zn2": "7 Y (3 at 3.01, 3 at 3.07 and 1 at 3.17 Å) and 1 Mg at 3.09 Å"}, "shortest_distances_of_other_pairs_Å": {"Zn–Zn": 3.47}, "lowest_mixture_of_other_formulas": [{"formula": "YZn2", "space_group": "Imma", "share_of_atoms": 0.375, "formation_energy_eV_per_atom": -0.453, "structure_is_by_analogy": true}, {"formula": "YMgZn", "space_group": "P-62m", "share_of_atoms": 0.375, "formation_energy_eV_per_atom": -0.317, "structure_is_from": "the Materials Project"}, {"formula": "YZn", "space_group": "Pm-3m", "share_of_atoms": 0.25, "formation_energy_eV_per_atom": -0.385, "structure_is_from": "the Materials Project"}], "energy_above_that_mixture_meV_per_atom": 35}, "notes_on_the_results": {"notes": ["The relaxed crystal is itself among the listed phases, one from Alexandria.", "No lower state came from starting with parallel spins."]}, "run_times": {"relaxation_and_ground_state": ["The learned potential PET-MAD, first guess at the structure, which DFT may not use (8 atoms): 13 s on 4 vCPUs (AMD EPYC).", "r²SCAN single point, 5 runs (8 atoms): from 8 s (196 k-points, light settings) to 13 s (500 k-points) on 4 vCPUs (AMD EPYC), summing to 54 s.", "r²SCAN relaxation (8 atoms, 256 k-points, 5 steps): 6 s on 16 vCPUs (AMD EPYC).", "r²SCAN single point with band energies (8 atoms, 256 k-points, bands at 150 k-points): 6 s on 16 vCPUs (AMD EPYC).", "Together these used 7.7 vCPU-minutes."]}}